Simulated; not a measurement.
{"formula": "CaAl2Si2O8", "space_group": "P2_1", "property": "dielectric response", "method": {"name": "r²SCAN perturbation theory, at 0 K", "program": "dft", "known_error": "In our tests against measurements, in r²SCAN, electronic permittivities of main-group and closed-shell compounds were typically 4% too high (65 crystals), and static ones under 20 were 4% off (85, mostly measured at room temperature)."}, "notes": ["The indices and the reflectance, at normal incidence, hold well below the gap and above the vibrations, and the polarisability is by Clausius and Mossotti's relation. A single permittivity is a mean over directions, and the single index and the reflectance follow from the mean electronic permittivity. The principal indices are listed lowest first, and the birefringence is their spread.", "Tensors have x along a and y in the plane of a and b, and a Born tensor is that of the atom at its site's listed position, with a row for each direction of the field. An element's sites are numbered in the structure's order.", "The listed frequencies are harmonic, at Γ and transverse, with each degenerate set given once. Stability away from Γ wasn't calculated.", "The static permittivity is for a cell that keeps its shape, so it leaves out any part from a piezoelectric strain.", "The remaining notes are on the crystal's structure and ground state.", "The gap in r²SCAN is typically 20 to 30% too narrow, by our tests."], "values": {"static_permittivity": 5.98, "electronic_permittivity": 2.48, "ionic_permittivity": 3.49, "refractive_index": 1.58, "principal_refractive_indices": [1.554, 1.586, 1.588], "birefringence": 0.034, "reflectance_below_the_gap": 0.05, "electronic_polarisability_Å3_per_formula_unit": 13.5, "static_permittivity_tensor": [[5.81, 0, 0.16], [0, 6.98, 0], [0.16, 0, 5.14]], "electronic_permittivity_tensor": [[2.41, 0, 0.01], [0, 2.52, 0], [0.01, 0, 2.52]], "born_charges_e": [{"site": "Ca", "mean": 2.38, "tensor": [[1.93, -0.19, 0.05], [-0.09, 2.5, 0], [0.02, -0.02, 2.7]]}, {"site": "Al1", "mean": 2.65, "tensor": [[2.58, 0.06, -0.21], [-0.13, 2.7, -0.16], [-0.02, -0.02, 2.67]]}, {"site": "Al2", "mean": 2.68, "tensor": [[2.75, 0.01, -0.18], [-0.13, 2.63, -0.05], [-0.03, 0.15, 2.67]]}, {"site": "Si1", "mean": 3.01, "tensor": [[2.86, 0.12, 0.23], [-0.04, 3.08, 0.22], [0.09, 0.03, 3.1]]}, {"site": "Si2", "mean": 3.08, "tensor": [[3.15, 0.01, 0.21], [-0.04, 3.05, 0.02], [0.07, -0.16, 3.05]]}, {"site": "O1", "mean": -1.69, "tensor": [[-1.18, 0.02, 0.05], [-0.02, -1.32, 0], [0.06, -0.03, -2.58]]}, {"site": "O2", "mean": -1.73, "tensor": [[-1.88, -0.38, -0.43], [-0.39, -1.73, 0.12], [-0.44, 0.05, -1.58]]}, {"site": "O3", "mean": -1.75, "tensor": [[-1.83, -0.52, 0.22], [-0.55, -1.95, -0.15], [0.23, -0.1, -1.47]]}, {"site": "O4", "mean": -1.74, "tensor": [[-1.59, 0.38, 0.27], [0.48, -2.1, -0.07], [0.27, -0.06, -1.54]]}, {"site": "O5", "mean": -1.72, "tensor": [[-1.51, 0.36, -0.11], [0.47, -2.17, -0.13], [-0.13, -0.1, -1.49]]}, {"site": "O6", "mean": -1.75, "tensor": [[-1.95, -0.47, 0.38], [-0.43, -1.82, -0.07], [0.39, 0, -1.47]]}, {"site": "O7", "mean": -1.76, "tensor": [[-2.1, -0.35, -0.56], [-0.3, -1.62, 0.03], [-0.58, -0.03, -1.55]]}, {"site": "O8", "mean": -1.67, "tensor": [[-1.23, 0.01, 0.07], [0.02, -1.26, 0.08], [0.08, 0.09, -2.52]]}], "infrared_active_frequencies_cm-1": [58, 117, 119, 126, 133, 136, 155, 157, 160, 162, 176, 185, 199, 201, 221, 224, 228, 229, 251, 261, 285, 285, 297, 298, 303, 306, 323, 343, 349, 373, 386, 394, 396, 403, 406, 432, 440, 449, 459, 465, 476, 478, 493, 510, 523, 550, 551, 561, 626, 639, 644, 666, 682, 693, 710, 720, 731, 756, 830, 897, 929, 932, 947, 951, 956, 963, 965, 983, 987, 1002, 1022, 1055, 1072, 1096, 1120], "permittivity_that_each_adds": [0.02, 0.29, 0.29, 0.0, 0.18, 0.2, 0.03, 0.02, 0.01, 0.01, 0.0, 0.0, 0.0, 0.05, 0.02, 0.16, 0.14, 0.01, 0.0, 0.19, 0.04, 0.1, 0.01, 0.02, 0.02, 0.04, 0.02, 0.02, 0.01, 0.1, 0.01, 0.04, 0.01, 0.17, 0.01, 0.03, 0.03, 0.05, 0.11, 0.09, 0.0, 0.04, 0.02, 0.0, 0.09, 0.0, 0.0, 0.0, 0.03, 0.03, 0.02, 0.0, 0.01, 0.01, 0.02, 0.03, 0.09, 0.02, 0.0, 0.09, 0.02, 0.06, 0.0, 0.14, 0.01, 0.01, 0.07, 0.0, 0.0, 0.01, 0.01, 0.0, 0.09, 0.01, 0.0], "other_optical_frequencies_cm-1": [], "highest_polar_longitudinal_frequency_cm-1": 1162}, "measured": ["Measured: refractive index 1.578 (svyatoslavite, at 589 nm, middle principal value).", "Measured: refractive index 1.581 (svyatoslavite, at 589 nm, greatest principal value).", "Measured on CaAl2Si2O8 (anorthite, P-1): size of the birefringence 0.013 (at 589 nm, approximate value).", "Measured on CaAl2Si2O8 (anorthite, P-1): static permittivity 6.9 (at 1 MHz).", "Measured on CaAl2Si2O8 (anorthite, P-1): static permittivity 6.9.", "Measured on CaAl2Si2O8 (anorthite, P-1): static permittivity 7.4 (ceramic, microwave frequency)."], "structure": {"cell": {"a": 4.85, "b": 8.586, "c": 8.233, "beta": 90.25}, "sites": [["Ca", "2a", 0.1368, 0, 0.2501], ["Al", "2a", 0.1006, 0.6681, 0.4356], ["Al", "2a", 0.3988, 0.3711, 0.0708], ["Si", "2a", 0.0949, 0.6824, 0.0486], ["Si", "2a", 0.3894, 0.3587, 0.4494], ["O", "2a", 0.0023, 0.1725, 0.7655], ["O", "2a", 0.1728, 0.2106, 0.0681], ["O", "2a", 0.1895, 0.2054, 0.442], ["O", "2a", 0.2186, 0.5003, 0.5379], ["O", "2a", 0.2318, 0.5263, 0.9701], ["O", "2a", 0.3046, 0.8309, 0.0418], ["O", "2a", 0.339, 0.8228, 0.4405], ["O", "2a", 0.4758, 0.411, 0.2704]], "relaxed_in": "r²SCAN", "starting_structure": "a calculated one from the Open Quantum Materials Database"}, "ground_state": {"method": "r²SCAN", "program": "dft", "energy_above_hull_meV_per_atom": 4, "magnetic_order": "none"}, "notes_on_the_results": {"notes": ["Of the 3.49 that the ions add to the mean permittivity, 0.29 comes from the vibration at 117 cm⁻¹ (kinetic energy 53% Ca and 42% O) and 0.29 from that at 119 cm⁻¹ (60% O and 27% Ca). The polar vibrations' mean frequency, weighted by what each adds and taken over inverse squares, is 203 cm⁻¹. That leaves out those under 117 cm⁻¹, which together add only 0.02.", "The lowest optical vibration's kinetic energy is 63% O, 18% Si and 18% Al, and the highest one's 72% O and 23% Si."]}, "run_times": {"this_property": ["r²SCAN DFPT Γ-point phonons, permittivity and Born charges with their ground state (26 atoms, 36 k-points, further k-points of its own for the field's response): 98 s on 16 vCPUs (Intel Xeon)."]}}